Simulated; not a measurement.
{"formula": "NaRuO4", "space_group": "I4_1/a", "property": "a calculation that gave no result", "of": {"calculation": "magnetocrystalline anisotropy", "settings": {"functional": "r2SCAN", "self-consistent": false}}, "method": {"name": "magnetocrystalline anisotropy, for the crystal as relaxed in r²SCAN", "program": "dft"}, "notes": ["The remaining notes are on the crystal's structure and ground state.", "r²SCAN can choose the wrong magnetic order, or give one to a crystal that really has none."], "caution": "The crystal's structure or ground state is in some doubt; see the notes after the results.", "structure": {"origin_choice": 2, "cell": {"a": 5.221, "c": 11.826}, "sites": [["Na", "4a", 0, 0.25, 0.125], ["Ru", "4b", 0, 0.25, 0.625], ["O", "16f", 0.1442, 0.0099, 0.7027]], "relaxed_in": "r²SCAN", "starting_structure": "a calculated one from the Alexandria database"}, "ground_state": {"method": "r²SCAN", "program": "dft", "energy_above_hull_meV_per_atom": 11, "magnetic_order": "antiferromagnetic"}, "notes_on_the_results": {"notes": ["The anisotropy is not settled, since second variation couldn't be solved, and self-consistent runs alone aren't made for an order of so low a symmetry. The finest k-mesh has 245 points, with a smearing of 0.1 eV.", "The remaining notes are on the crystal's structure and ground state.", "Without a U, the gap in r²SCAN of a compound with moments on an open d shell can be several times too narrow.", "The ground state leaves out spin–orbit coupling, which is strong on Ru, and can change or remove the moments, and with them the order and any gap."]}, "run_times": {"this_calculation": ["r²SCAN single point with force-theorem magnetic anisotropy, stopped by an error (12 atoms, 245 k-points, spin-polarised): 83 s on 16 vCPUs (Intel Xeon).", "r²SCAN single point (12 atoms, 245 k-points, spin-polarised): 69 s on 16 vCPUs (Intel Xeon).", "pymatgen, Ewald sums of magnetic dipoles: 1 s on 4 vCPUs (AMD EPYC).", "Together these used 41 vCPU-minutes."]}}